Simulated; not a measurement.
{"material": "amorphous Sc₀.₈B₀.₂O₁.₅ on 4H-SiC", "family": "amorphous insulators on GaN and silicon carbide", "design": {"channel": "4H-SiC", "host": "Sc", "guest": "B", "share": 0.2, "nitrogen": 0}, "what": "one periodic stack of amorphous Sc₀.₈B₀.₂O₁.₅ and 4H-SiC(0001), with two interfaces", "formula": "Sc32B8C120H24O72Si120", "method": "Quenched from the melt with the learned potential PET-MAD, and partly relaxed in r²SCAN with the channel's inner planes held. The barriers use this stack's line-up, HSE06 edges for the channel, and dielectric-dependent PBE0 edges for the vibrating glass. The channel is two mirrored halves, whose backs are capped with hydrogen and face each other across a gap.", "check_against_measurements": {"summary": "Barriers for holes were compared with 18 photoemission values from three groups, mostly of simple oxides on GaN. A change of insulator within one group's values was 0.63 eV off, against 1.03 eV for predicting no change, but among the metal oxides alone it was hardly better than predicting no change. Barriers for electrons failed the same check (1.6 eV off, no better than no change), and oxynitrides, the interface's own dipole and the other properties are unchecked.", "properties": {"barrier for holes": {"bar": "missed, with an error in a change of 0.63 eV, where 0.5 was allowed and predicting no change gives 1.03", "least_change_taken_as_resolved": "0.65 eV"}}, "failed": {"barrier for electrons": "an error in a change of 1.63 eV, against a bar of 0.50 and 1.60 for predicting no change"}}, "known_limit": "Against 12 measured cases on GaN and SiC, ten of this method's conduction edges were within about 0.8 eV, as often high as low. MgO's was about 3 eV too low, and that of an oxide of Al and Ti 1.5 eV too high. So a change in the barrier for electrons between insulators was no better than predicting none.", "caveats": ["By our own rule, a cell is partly crystallised if its cations' strongest Bragg peak is over half a perfect crystal's. Glassy ones have 0.15 to 0.4 of it, and some lie between.", "The hybrid's gaps of these glasses can miss those of real films by about 2 eV either way. Silica's is 9.9 eV against a measured 8.9 (Afanas'ev and Stesmans, 2000), and MgO's barriers on GaN are 2.3 eV for holes and 0.1 for electrons, against a measured 1.2 and 2.8 (Supardan and colleagues, 2019)."], "quench_ps": 13.8, "partly_crystallised": false, "strongest_bragg_peak_of_the_cations": 0.228, "barriers_ev": {"electrons": 0.852, "holes": 2.444}, "r2scan_gap_at_one_k_point_ev": 2.812, "largest_force_left_ev_angstrom": 0.071, "structure_from_learned_potential": {"lattice_angstrom": [[9.228, 5.328, 0.0], [-9.228, 5.328, 0.0], [0.0, 0.0, 44.454]], "sites_fractional": [["Si", 0.0002, 0.5041, 0.6169], ["Si", 0.1664, 0.8357, 0.6148], ["Si", 0.0047, 0.0036, 0.6163], ["Si", 0.1708, 0.3365, 0.6169], ["Si", 0.3328, 0.6711, 0.617], ["Si", 0.3365, 0.1696, 0.6161], ["Si", 0.5002, 0.5053, 0.6171], ["Si", 0.6667, 0.8381, 0.6163], ["Si", 0.5033, 0.0038, 0.6173], ["Si", 0.6693, 0.3362, 0.6165], ["Si", 0.8342, 0.6686, 0.6171], ["Si", 0.8349, 0.17, 0.6166], ["C", 0.1664, 0.6681, 0.6022], ["C", 0.3357, 0.0026, 0.6023], ["C", 0.1696, 0.1699, 0.6022], ["C", 0.3342, 0.5045, 0.6026], ["C", 0.5001, 0.8355, 0.6024], ["C", 0.502, 0.3379, 0.6028], ["C", 0.6681, 0.6705, 0.6031], ["C", 0.8357, 0.0031, 0.6029], ["C", 0.6687, 0.1695, 0.6022], ["C", 0.8352, 0.5038, 0.6024], ["C", 0.9992, 0.8346, 0.6018], ["C", 0.0023, 0.3372, 0.6033], ["Si", 0.1665, 0.6664, 0.5598], ["Si", 0.334, 0.0005, 0.5599], ["Si", 0.1671, 0.1672, 0.5598], ["Si", 0.3335, 0.5008, 0.5601], ["Si", 0.4999, 0.8336, 0.56], ["Si", 0.5002, 0.3342, 0.5601], ["Si", 0.6669, 0.6672, 0.5602], ["Si", 0.8336, 0.0005, 0.5601], ["Si", 0.667, 0.167, 0.56], ["Si", 0.8338, 0.5008, 0.5599], ["Si", 0.9993, 0.8332, 0.5596], ["Si", 0.0003, 0.3341, 0.5603], ["C", 0.1667, 0.5, 0.5458], ["C", 0.3333, 0.8333, 0.5458], ["C", 0.1667, 1.0, 0.5458], ["C", 0.3333, 0.3333, 0.5458], ["C", 0.5, 0.6667, 0.5458], ["C", 0.5, 0.1667, 0.5458], ["C", 0.6667, 0.5, 0.5458], ["C", 0.8333, 0.8333, 0.5458], ["C", 0.6667, 1.0, 0.5458], ["C", 0.8333, 0.3333, 0.5458], ["C", 0.0, 0.6667, 0.5458], ["C", 0.0, 0.1667, 0.5458], ["Si", 0.1667, 0.5, 0.5032], ["Si", 0.3333, 0.8333, 0.5032], ["Si", 0.1667, 1.0, 0.5032], ["Si", 0.3333, 0.3333, 0.5032], ["Si", 0.5, 0.6667, 0.5032], ["Si", 0.5, 0.1667, 0.5032], ["Si", 0.6667, 0.5, 0.5032], ["Si", 0.8333, 0.8333, 0.5032], ["Si", 0.6667, 1.0, 0.5032], ["Si", 0.8333, 0.3333, 0.5032], ["Si", 0.0, 0.6667, 0.5032], ["Si", 0.0, 0.1667, 0.5032], ["C", 0.1667, 0.6667, 0.489], ["C", 0.3333, 0.0, 0.489], ["C", 0.1667, 0.1667, 0.489], ["C", 0.3333, 0.5, 0.489], ["C", 0.5, 0.8333, 0.489], ["C", 0.5, 0.3333, 0.489], ["C", 0.6667, 0.6667, 0.489], ["C", 0.8333, 0.0, 0.489], ["C", 0.6667, 0.1667, 0.489], ["C", 0.8333, 0.5, 0.489], ["C", 0.0, 0.8333, 0.489], ["C", 0.0, 0.3333, 0.489], ["Si", 0.1667, 0.6667, 0.4465], ["Si", 0.3333, 0.0, 0.4465], ["Si", 0.1667, 0.1667, 0.4465], ["Si", 0.3333, 0.5, 0.4465], ["Si", 0.5, 0.8333, 0.4465], ["Si", 0.5, 0.3333, 0.4465], ["Si", 0.6667, 0.6667, 0.4465], ["Si", 0.8333, 0.0, 0.4465], ["Si", 0.6667, 0.1667, 0.4465], ["Si", 0.8333, 0.5, 0.4465], ["Si", 0.0, 0.8333, 0.4465], ["Si", 0.0, 0.3333, 0.4465], ["C", 1.0, 0.5, 0.4325], ["C", 0.1667, 0.8333, 0.4325], ["C", 0.0, 0.0, 0.4325], ["C", 0.1667, 0.3333, 0.4325], ["C", 0.3333, 0.6667, 0.4325], ["C", 0.3333, 0.1667, 0.4325], ["C", 0.5, 0.5, 0.4325], ["C", 0.6667, 0.8333, 0.4325], ["C", 0.5, 1.0, 0.4325], ["C", 0.6667, 0.3333, 0.4325], ["C", 0.8333, 0.6667, 0.4325], ["C", 0.8333, 0.1667, 0.4325], ["Si", 1.0, 0.5, 0.3899], ["Si", 0.1667, 0.8333, 0.3899], ["Si", 0.0, 0.0, 0.3899], ["Si", 0.1667, 0.3333, 0.3899], ["Si", 0.3333, 0.6667, 0.3899], ["Si", 0.3333, 0.1667, 0.3899], ["Si", 0.5, 0.5, 0.3899], ["Si", 0.6667, 0.8333, 0.3899], ["Si", 0.5, 1.0, 0.3899], ["Si", 0.6667, 0.3333, 0.3899], ["Si", 0.8333, 0.6667, 0.3899], ["Si", 0.8333, 0.1667, 0.3899], ["C", 0.1667, 0.6667, 0.3757], ["C", 0.3333, 0.0, 0.3757], ["C", 0.1667, 0.1667, 0.3757], ["C", 0.3333, 0.5, 0.3757], ["C", 0.5, 0.8333, 0.3757], ["C", 0.5, 0.3333, 0.3757], ["C", 0.6667, 0.6667, 0.3757], ["C", 0.8333, 0.0, 0.3757], ["C", 0.6667, 0.1667, 0.3757], ["C", 0.8333, 0.5, 0.3757], ["C", 0.0, 0.8333, 0.3757], ["C", 0.0, 0.3333, 0.3757], ["H", 0.1667, 0.6667, 0.3516], ["H", 0.3333, 0.0, 0.3516], ["H", 0.1667, 0.1667, 0.3516], ["H", 0.3333, 0.5, 0.3516], ["H", 0.5, 0.8333, 0.3516], ["H", 0.5, 0.3333, 0.3516], ["H", 0.6667, 0.6667, 0.3516], ["H", 0.8333, 0.0, 0.3516], ["H", 0.6667, 0.1667, 0.3516], ["H", 0.8333, 0.5, 0.3516], ["H", 0.0, 0.8333, 0.3516], ["H", 0.0, 0.3333, 0.3516], ["Si", 0.9935, 0.4964, 0.9986], ["Si", 0.1699, 0.8362, 0.9991], ["Si", 0.9991, 0.0011, 0.9993], ["Si", 0.1633, 0.3353, 0.9993], ["Si", 0.3345, 0.6724, 0.9994], ["Si", 0.3326, 0.1691, 0.9992], ["Si", 0.4985, 0.5015, 0.9998], ["Si", 0.6682, 0.8343, 0.9993], ["Si", 0.5032, 0.0054, 0.9998], ["Si", 0.6654, 0.3358, 0.002], ["Si", 0.8343, 0.6675, 0.9991], ["Si", 0.8328, 0.1673, 0.0017], ["C", 0.1642, 0.6662, 0.0125], ["C", 0.3344, 0.002, 0.0136], ["C", 0.1658, 0.1693, 0.0131], ["C", 0.3311, 0.503, 0.0135], ["C", 0.5011, 0.8366, 0.0135], ["C", 0.4976, 0.3347, 0.0146], ["C", 0.6678, 0.6677, 0.0133], ["C", 0.8333, 0.0003, 0.0145], ["C", 0.6667, 0.1688, 0.0149], ["C", 0.8331, 0.5024, 0.0144], ["C", 0.0017, 0.8344, 0.0132], ["C", 0.9991, 0.3349, 0.0144], ["Si", 0.1661, 0.6664, 0.056], ["Si", 0.3333, 0.0003, 0.0564], ["Si", 0.1665, 0.1673, 0.0561], ["Si", 0.3327, 0.5005, 0.0563], ["Si", 0.5002, 0.8338, 0.0564], ["Si", 0.4993, 0.3336, 0.0568], ["Si", 0.6672, 0.6669, 0.0562], ["Si", 0.8334, 0.9998, 0.0567], ["Si", 0.6663, 0.1666, 0.0571], ["Si", 0.8337, 0.5009, 0.0567], ["Si", 0.0003, 0.8334, 0.0561], ["Si", 0.0001, 0.3339, 0.0567], ["C", 0.1667, 0.5, 0.0707], ["C", 0.3333, 0.8333, 0.0707], ["C", 0.1667, 1.0, 0.0707], ["C", 0.3333, 0.3333, 0.0707], ["C", 0.5, 0.6667, 0.0707], ["C", 0.5, 0.1667, 0.0707], ["C", 0.6667, 0.5, 0.0707], ["C", 0.8333, 0.8333, 0.0707], ["C", 0.6667, 1.0, 0.0707], ["C", 0.8333, 0.3333, 0.0707], ["C", 0.0, 0.6667, 0.0707], ["C", 0.0, 0.1667, 0.0707], ["Si", 0.1667, 0.5, 0.1133], ["Si", 0.3333, 0.8333, 0.1133], ["Si", 0.1667, 1.0, 0.1133], ["Si", 0.3333, 0.3333, 0.1133], ["Si", 0.5, 0.6667, 0.1133], ["Si", 0.5, 0.1667, 0.1133], ["Si", 0.6667, 0.5, 0.1133], ["Si", 0.8333, 0.8333, 0.1133], ["Si", 0.6667, 1.0, 0.1133], ["Si", 0.8333, 0.3333, 0.1133], ["Si", 0.0, 0.6667, 0.1133], ["Si", 0.0, 0.1667, 0.1133], ["C", 0.1667, 0.6667, 0.1275], ["C", 0.3333, 0.0, 0.1275], ["C", 0.1667, 0.1667, 0.1275], ["C", 0.3333, 0.5, 0.1275], ["C", 0.5, 0.8333, 0.1275], ["C", 0.5, 0.3333, 0.1275], ["C", 0.6667, 0.6667, 0.1275], ["C", 0.8333, 0.0, 0.1275], ["C", 0.6667, 0.1667, 0.1275], ["C", 0.8333, 0.5, 0.1275], ["C", 0.0, 0.8333, 0.1275], ["C", 0.0, 0.3333, 0.1275], ["Si", 0.1667, 0.6667, 0.1699], ["Si", 0.3333, 0.0, 0.1699], ["Si", 0.1667, 0.1667, 0.1699], ["Si", 0.3333, 0.5, 0.1699], ["Si", 0.5, 0.8333, 0.1699], ["Si", 0.5, 0.3333, 0.1699], ["Si", 0.6667, 0.6667, 0.1699], ["Si", 0.8333, 0.0, 0.1699], ["Si", 0.6667, 0.1667, 0.1699], ["Si", 0.8333, 0.5, 0.1699], ["Si", 0.0, 0.8333, 0.1699], ["Si", 0.0, 0.3333, 0.1699], ["C", 1.0, 0.5, 0.184], ["C", 0.1667, 0.8333, 0.184], ["C", 0.0, 0.0, 0.184], ["C", 0.1667, 0.3333, 0.184], ["C", 0.3333, 0.6667, 0.184], ["C", 0.3333, 0.1667, 0.184], ["C", 0.5, 0.5, 0.184], ["C", 0.6667, 0.8333, 0.184], ["C", 0.5, 1.0, 0.184], ["C", 0.6667, 0.3333, 0.184], ["C", 0.8333, 0.6667, 0.184], ["C", 0.8333, 0.1667, 0.184], ["Si", 1.0, 0.5, 0.2266], ["Si", 0.1667, 0.8333, 0.2266], ["Si", 0.0, 0.0, 0.2266], ["Si", 0.1667, 0.3333, 0.2266], ["Si", 0.3333, 0.6667, 0.2266], ["Si", 0.3333, 0.1667, 0.2266], ["Si", 0.5, 0.5, 0.2266], ["Si", 0.6667, 0.8333, 0.2266], ["Si", 0.5, 1.0, 0.2266], ["Si", 0.6667, 0.3333, 0.2266], ["Si", 0.8333, 0.6667, 0.2266], ["Si", 0.8333, 0.1667, 0.2266], ["C", 0.1667, 0.6667, 0.2407], ["C", 0.3333, 0.0, 0.2407], ["C", 0.1667, 0.1667, 0.2407], ["C", 0.3333, 0.5, 0.2407], ["C", 0.5, 0.8333, 0.2407], ["C", 0.5, 0.3333, 0.2407], ["C", 0.6667, 0.6667, 0.2407], ["C", 0.8333, 0.0, 0.2407], ["C", 0.6667, 0.1667, 0.2407], ["C", 0.8333, 0.5, 0.2407], ["C", 0.0, 0.8333, 0.2407], ["C", 0.0, 0.3333, 0.2407], ["H", 0.1667, 0.6667, 0.2648], ["H", 0.3333, 0.0, 0.2648], ["H", 0.1667, 0.1667, 0.2648], ["H", 0.3333, 0.5, 0.2648], ["H", 0.5, 0.8333, 0.2648], ["H", 0.5, 0.3333, 0.2648], ["H", 0.6667, 0.6667, 0.2648], ["H", 0.8333, 0.0, 0.2648], ["H", 0.6667, 0.1667, 0.2648], ["H", 0.8333, 0.5, 0.2648], ["H", 0.0, 0.8333, 0.2648], ["H", 0.0, 0.3333, 0.2648], ["Sc", 0.72, 0.0001, 0.9358], ["Sc", 0.0035, 0.0526, 0.8035], ["O", 0.6795, 0.3442, 0.6526], ["O", 0.9646, 0.6161, 0.7173], ["Sc", 0.3328, 0.508, 0.9413], ["O", 0.4905, 0.5132, 0.6539], ["O", 0.1127, 0.7066, 0.8261], ["O", 0.9965, 0.5325, 0.7858], ["Sc", 0.5011, 0.2088, 0.9374], ["Sc", 0.84, 0.846, 0.6783], ["Sc", 0.2853, 0.1605, 0.8419], ["O", 0.2283, 0.4565, 0.8238], ["Sc", 0.2567, 0.373, 0.7864], ["B", 0.0616, 0.6706, 0.7974], ["Sc", 0.9565, 0.7696, 0.7454], ["O", 0.9961, 0.991, 0.9628], ["O", 0.9453, 0.9638, 0.7613], ["O", 0.8553, 0.0235, 0.8375], ["Sc", 0.0144, 0.336, 0.6772], ["O", 0.5671, 0.3989, 0.9132], ["O", 0.1736, 0.3352, 0.6538], ["O", 0.6726, 0.841, 0.9628], ["O", 0.4378, 0.0526, 0.9051], ["O", 0.7902, 0.3068, 0.914], ["Sc", 0.3046, 0.902, 0.8039], ["O", 0.027, 0.9002, 0.8973], ["O", 0.2233, 0.7527, 0.8975], ["O", 0.8318, 0.1664, 0.9649], ["O", 0.5441, 0.9091, 0.907], ["O", 0.5109, 0.0164, 0.9622], ["O", 0.3905, 0.4751, 0.9], ["O", 0.1648, 0.536, 0.7054], ["Sc", 0.9778, 0.0412, 0.8752], ["O", 0.9999, 0.5077, 0.655], ["O", 0.1556, 0.3458, 0.9618], ["O", 0.0967, 0.3033, 0.7162], ["O", 0.6684, 0.7104, 0.7055], ["O", 0.5903, 0.4113, 0.7048], ["O", 0.2253, 0.1767, 0.8012], ["Sc", 0.1946, 0.9969, 0.6816], ["O", 0.5316, 0.8528, 0.7107], ["Sc", 0.0442, 0.0986, 0.7258], ["B", 0.5764, 0.3668, 0.8473], ["Sc", 0.6866, 0.0384, 0.827], ["O", 0.1647, 0.2227, 0.8691], ["O", 0.9783, 0.6056, 0.9071], ["O", 0.0634, 0.9667, 0.84], ["Sc", 0.1211, 0.8368, 0.863], ["O", 0.4852, 0.5016, 0.9636], ["O", 0.8357, 0.0133, 0.7075], ["Sc", 0.012, 0.8456, 0.9397], ["Sc", 0.9679, 0.3089, 0.933], ["O", 0.1811, 0.841, 0.9612], ["O", 0.3814, 0.7964, 0.7695], ["Sc", 0.2022, 0.4232, 0.8678], ["O", 0.0978, 0.7871, 0.7783], ["O", 0.3691, 0.4907, 0.7113], ["O", 0.4644, 0.3687, 0.8641], ["Sc", 0.5726, 0.5316, 0.7361], ["Sc", 0.3895, 0.3335, 0.6835], ["B", 0.5344, 0.0179, 0.8916], ["Sc", 0.7843, 0.4852, 0.6835], ["O", 0.1445, 0.5047, 0.9108], ["O", 0.8422, 0.3311, 0.7087], ["O", 0.3359, 0.1681, 0.653], ["O", 0.6421, 0.9129, 0.7787], ["O", 0.2633, 0.8785, 0.7067], ["O", 0.8312, 0.667, 0.6547], ["Sc", 0.7894, 0.3075, 0.8677], ["O", 0.7498, 0.6884, 0.7569], ["O", 0.6218, 0.0883, 0.8679], ["O", 0.1605, 0.8326, 0.6514], ["O", 0.0129, 0.9958, 0.6531], ["O", 0.6657, 0.8439, 0.654], ["O", 0.3389, 0.1687, 0.9626], ["Sc", 0.1679, 0.6956, 0.6818], ["O", 0.2134, 0.4829, 0.7536], ["O", 0.3289, 0.6799, 0.6543], ["O", 0.5178, 0.008, 0.6534], ["B", 0.2226, 0.4551, 0.7228], ["O", 0.6627, 0.3379, 0.9654], ["Sc", 0.9948, 0.374, 0.8142], ["O", 0.0055, 0.8955, 0.7078], ["B", 0.5, 0.8511, 0.7878], ["O", 0.2465, 0.164, 0.7092], ["O", 0.6099, 0.1277, 0.7185], ["O", 0.7237, 0.3261, 0.7542], ["B", 0.1112, 0.6158, 0.9054], ["O", 0.4562, 0.3991, 0.7689], ["Sc", 0.4874, 0.6799, 0.6827], ["Sc", 0.6657, 0.0333, 0.6831], ["O", 0.7139, 0.4366, 0.856], ["O", 0.7802, 0.2452, 0.8209], ["Sc", 0.0047, 0.4752, 0.7408], ["O", 0.8456, 0.6656, 0.9615], ["O", 0.8952, 0.1098, 0.9095], ["O", 0.9995, 0.3825, 0.8599], ["O", 0.5139, 0.2754, 0.8234], ["B", 0.7191, 0.2594, 0.7279], ["Sc", 0.7253, 0.8654, 0.7416], ["Sc", 0.804, 0.4834, 0.9341], ["O", 0.4766, 0.8753, 0.8172], ["B", 0.4798, 0.4194, 0.8941], ["O", 0.4135, 0.0586, 0.7718], ["Sc", 0.3559, 0.8552, 0.934], ["Sc", 0.4251, 0.9404, 0.7349], ["O", 0.3088, 0.9845, 0.8447], ["Sc", 0.5336, 0.2665, 0.7791], ["O", 0.8404, 0.1726, 0.6539], ["O", 0.9677, 0.4743, 0.9621], ["O", 0.0253, 0.2426, 0.7871], ["O", 0.3403, 0.6853, 0.9616]]}, "structure_after_r2scan": {"lattice_angstrom": [[9.228, 5.328, 0.0], [-9.228, 5.328, 0.0], [0.0, 0.0, 44.454]], "sites_fractional": [["Si", 0.9981, 0.4998, 0.6169], ["Si", 0.1645, 0.8316, 0.6148], ["Si", 0.0028, 0.9994, 0.6164], ["Si", 0.1687, 0.3324, 0.6169], ["Si", 0.3312, 0.6672, 0.617], ["Si", 0.3338, 0.1652, 0.6161], ["Si", 0.4978, 0.5008, 0.6171], ["Si", 0.6646, 0.834, 0.6163], ["Si", 0.5011, 0.0, 0.6173], ["Si", 0.667, 0.332, 0.6164], ["Si", 0.8321, 0.6643, 0.617], ["Si", 0.8324, 0.1657, 0.6166], ["C", 0.1649, 0.6647, 0.6024], ["C", 0.3337, 0.9989, 0.6025], ["C", 0.1675, 0.1663, 0.6023], ["C", 0.3324, 0.5008, 0.6027], ["C", 0.4984, 0.8323, 0.6025], ["C", 0.4999, 0.3341, 0.603], ["C", 0.6662, 0.6669, 0.6032], ["C", 0.8339, 0.9995, 0.603], ["C", 0.6668, 0.1659, 0.6023], ["C", 0.8334, 0.5, 0.6025], ["C", 0.9976, 0.8312, 0.602], ["C", 0.0003, 0.3333, 0.6033], ["Si", 0.1662, 0.6658, 0.5598], ["Si", 0.3338, 1.0, 0.5599], ["Si", 0.1667, 0.1666, 0.5599], ["Si", 0.3331, 0.5002, 0.5601], ["Si", 0.4996, 0.833, 0.56], ["Si", 0.4998, 0.3335, 0.5602], ["Si", 0.6665, 0.6666, 0.5602], ["Si", 0.8333, 0.9998, 0.5601], ["Si", 0.6666, 0.1664, 0.56], ["Si", 0.8336, 0.5002, 0.56], ["Si", 0.9991, 0.8326, 0.5597], ["Si", 1.0, 0.3334, 0.5602], ["C", 0.1667, 0.5, 0.5458], ["C", 0.3333, 0.8333, 0.5458], ["C", 0.1667, 1.0, 0.5458], ["C", 0.3333, 0.3333, 0.5458], ["C", 0.5, 0.6667, 0.5458], ["C", 0.5, 0.1667, 0.5458], ["C", 0.6667, 0.5, 0.5458], ["C", 0.8333, 0.8333, 0.5458], ["C", 0.6667, 1.0, 0.5458], ["C", 0.8333, 0.3333, 0.5458], ["C", 0.0, 0.6667, 0.5458], ["C", 0.0, 0.1667, 0.5458], ["Si", 0.1667, 0.5, 0.5032], ["Si", 0.3333, 0.8333, 0.5032], ["Si", 0.1667, 1.0, 0.5032], ["Si", 0.3333, 0.3333, 0.5032], ["Si", 0.5, 0.6667, 0.5032], ["Si", 0.5, 0.1667, 0.5032], ["Si", 0.6667, 0.5, 0.5032], ["Si", 0.8333, 0.8333, 0.5032], ["Si", 0.6667, 1.0, 0.5032], ["Si", 0.8333, 0.3333, 0.5032], ["Si", 0.0, 0.6667, 0.5032], ["Si", 0.0, 0.1667, 0.5032], ["C", 0.1667, 0.6667, 0.489], ["C", 0.3333, 0.0, 0.489], ["C", 0.1667, 0.1667, 0.489], ["C", 0.3333, 0.5, 0.489], ["C", 0.5, 0.8333, 0.489], ["C", 0.5, 0.3333, 0.489], ["C", 0.6667, 0.6667, 0.489], ["C", 0.8333, 0.0, 0.489], ["C", 0.6667, 0.1667, 0.489], ["C", 0.8333, 0.5, 0.489], ["C", 0.0, 0.8333, 0.489], ["C", 0.0, 0.3333, 0.489], ["Si", 0.1667, 0.6667, 0.4465], ["Si", 0.3333, 0.0, 0.4465], ["Si", 0.1667, 0.1667, 0.4465], ["Si", 0.3333, 0.5, 0.4465], ["Si", 0.5, 0.8333, 0.4465], ["Si", 0.5, 0.3333, 0.4465], ["Si", 0.6667, 0.6667, 0.4465], ["Si", 0.8333, 0.0, 0.4465], ["Si", 0.6667, 0.1667, 0.4465], ["Si", 0.8333, 0.5, 0.4465], ["Si", 0.0, 0.8333, 0.4465], ["Si", 0.0, 0.3333, 0.4465], ["C", 1.0, 0.5, 0.4325], ["C", 0.1667, 0.8333, 0.4325], ["C", 0.0, 0.0, 0.4325], ["C", 0.1667, 0.3333, 0.4325], ["C", 0.3333, 0.6667, 0.4325], ["C", 0.3333, 0.1667, 0.4325], ["C", 0.5, 0.5, 0.4325], ["C", 0.6667, 0.8333, 0.4325], ["C", 0.5, 1.0, 0.4325], ["C", 0.6667, 0.3333, 0.4325], ["C", 0.8333, 0.6667, 0.4325], ["C", 0.8333, 0.1667, 0.4325], ["Si", 1.0, 0.5, 0.3899], ["Si", 0.1667, 0.8333, 0.3899], ["Si", 0.0, 0.0, 0.3899], ["Si", 0.1667, 0.3333, 0.3899], ["Si", 0.3333, 0.6667, 0.3899], ["Si", 0.3333, 0.1667, 0.3899], ["Si", 0.5, 0.5, 0.3899], ["Si", 0.6667, 0.8333, 0.3899], ["Si", 0.5, 1.0, 0.3899], ["Si", 0.6667, 0.3333, 0.3899], ["Si", 0.8333, 0.6667, 0.3899], ["Si", 0.8333, 0.1667, 0.3899], ["C", 0.1667, 0.6667, 0.3757], ["C", 0.3333, 0.0, 0.3757], ["C", 0.1667, 0.1667, 0.3757], ["C", 0.3333, 0.5, 0.3757], ["C", 0.5, 0.8333, 0.3757], ["C", 0.5, 0.3333, 0.3757], ["C", 0.6667, 0.6667, 0.3757], ["C", 0.8333, 0.0, 0.3757], ["C", 0.6667, 0.1667, 0.3757], ["C", 0.8333, 0.5, 0.3757], ["C", 0.0, 0.8333, 0.3757], ["C", 0.0, 0.3333, 0.3757], ["H", 0.1667, 0.6667, 0.3516], ["H", 0.3333, 0.0, 0.3516], ["H", 0.1667, 0.1667, 0.3516], ["H", 0.3333, 0.5, 0.3516], ["H", 0.5, 0.8333, 0.3516], ["H", 0.5, 0.3333, 0.3516], ["H", 0.6667, 0.6667, 0.3516], ["H", 0.8333, 0.0, 0.3516], ["H", 0.6667, 0.1667, 0.3516], ["H", 0.8333, 0.5, 0.3516], ["H", 0.0, 0.8333, 0.3516], ["H", 0.0, 0.3333, 0.3516], ["Si", 0.9941, 0.4942, 0.9985], ["Si", 0.1701, 0.8346, 0.9994], ["Si", 0.9996, 0.0007, 0.9998], ["Si", 0.1643, 0.3334, 0.9995], ["Si", 0.3347, 0.6698, 0.9995], ["Si", 0.3337, 0.1674, 0.9993], ["Si", 0.499, 0.4998, 0.9998], ["Si", 0.6685, 0.833, 0.9994], ["Si", 0.5033, 0.0033, 0.0], ["Si", 0.6658, 0.3341, 0.0021], ["Si", 0.8342, 0.665, 0.999], ["Si", 0.8331, 0.1653, 0.002], ["C", 0.1644, 0.6644, 0.0124], ["C", 0.3347, 0.0005, 0.0137], ["C", 0.167, 0.168, 0.0132], ["C", 0.3319, 0.5014, 0.0136], ["C", 0.5012, 0.8347, 0.0135], ["C", 0.4985, 0.3335, 0.0145], ["C", 0.6681, 0.6662, 0.0132], ["C", 0.8334, 0.9988, 0.0147], ["C", 0.6671, 0.1674, 0.0149], ["C", 0.8337, 0.5006, 0.0143], ["C", 0.0015, 0.833, 0.0132], ["C", 0.9996, 0.3332, 0.0143], ["Si", 0.1659, 0.6658, 0.0559], ["Si", 0.3335, 0.0, 0.0564], ["Si", 0.1668, 0.1671, 0.0562], ["Si", 0.3328, 0.5002, 0.0563], ["Si", 0.5002, 0.8335, 0.0563], ["Si", 0.4993, 0.3333, 0.0567], ["Si", 0.6672, 0.6665, 0.0561], ["Si", 0.8333, 0.9994, 0.0568], ["Si", 0.6663, 0.1663, 0.057], ["Si", 0.8337, 0.5005, 0.0566], ["Si", 0.0002, 0.833, 0.0562], ["Si", 0.0002, 0.3336, 0.0567], ["C", 0.1667, 0.5, 0.0707], ["C", 0.3333, 0.8333, 0.0707], ["C", 0.1667, 1.0, 0.0707], ["C", 0.3333, 0.3333, 0.0707], ["C", 0.5, 0.6667, 0.0707], ["C", 0.5, 0.1667, 0.0707], ["C", 0.6667, 0.5, 0.0707], ["C", 0.8333, 0.8333, 0.0707], ["C", 0.6667, 1.0, 0.0707], ["C", 0.8333, 0.3333, 0.0707], ["C", 0.0, 0.6667, 0.0707], ["C", 0.0, 0.1667, 0.0707], ["Si", 0.1667, 0.5, 0.1133], ["Si", 0.3333, 0.8333, 0.1133], ["Si", 0.1667, 1.0, 0.1133], ["Si", 0.3333, 0.3333, 0.1133], ["Si", 0.5, 0.6667, 0.1133], ["Si", 0.5, 0.1667, 0.1133], ["Si", 0.6667, 0.5, 0.1133], ["Si", 0.8333, 0.8333, 0.1133], ["Si", 0.6667, 1.0, 0.1133], ["Si", 0.8333, 0.3333, 0.1133], ["Si", 0.0, 0.6667, 0.1133], ["Si", 0.0, 0.1667, 0.1133], ["C", 0.1667, 0.6667, 0.1275], ["C", 0.3333, 0.0, 0.1275], ["C", 0.1667, 0.1667, 0.1275], ["C", 0.3333, 0.5, 0.1275], ["C", 0.5, 0.8333, 0.1275], ["C", 0.5, 0.3333, 0.1275], ["C", 0.6667, 0.6667, 0.1275], ["C", 0.8333, 0.0, 0.1275], ["C", 0.6667, 0.1667, 0.1275], ["C", 0.8333, 0.5, 0.1275], ["C", 0.0, 0.8333, 0.1275], ["C", 0.0, 0.3333, 0.1275], ["Si", 0.1667, 0.6667, 0.1699], ["Si", 0.3333, 0.0, 0.1699], ["Si", 0.1667, 0.1667, 0.1699], ["Si", 0.3333, 0.5, 0.1699], ["Si", 0.5, 0.8333, 0.1699], ["Si", 0.5, 0.3333, 0.1699], ["Si", 0.6667, 0.6667, 0.1699], ["Si", 0.8333, 0.0, 0.1699], ["Si", 0.6667, 0.1667, 0.1699], ["Si", 0.8333, 0.5, 0.1699], ["Si", 0.0, 0.8333, 0.1699], ["Si", 0.0, 0.3333, 0.1699], ["C", 1.0, 0.5, 0.184], ["C", 0.1667, 0.8333, 0.184], ["C", 0.0, 0.0, 0.184], ["C", 0.1667, 0.3333, 0.184], ["C", 0.3333, 0.6667, 0.184], ["C", 0.3333, 0.1667, 0.184], ["C", 0.5, 0.5, 0.184], ["C", 0.6667, 0.8333, 0.184], ["C", 0.5, 1.0, 0.184], ["C", 0.6667, 0.3333, 0.184], ["C", 0.8333, 0.6667, 0.184], ["C", 0.8333, 0.1667, 0.184], ["Si", 1.0, 0.5, 0.2266], ["Si", 0.1667, 0.8333, 0.2266], ["Si", 0.0, 0.0, 0.2266], ["Si", 0.1667, 0.3333, 0.2266], ["Si", 0.3333, 0.6667, 0.2266], ["Si", 0.3333, 0.1667, 0.2266], ["Si", 0.5, 0.5, 0.2266], ["Si", 0.6667, 0.8333, 0.2266], ["Si", 0.5, 1.0, 0.2266], ["Si", 0.6667, 0.3333, 0.2266], ["Si", 0.8333, 0.6667, 0.2266], ["Si", 0.8333, 0.1667, 0.2266], ["C", 0.1667, 0.6667, 0.2407], ["C", 0.3333, 0.0, 0.2407], ["C", 0.1667, 0.1667, 0.2407], ["C", 0.3333, 0.5, 0.2407], ["C", 0.5, 0.8333, 0.2407], ["C", 0.5, 0.3333, 0.2407], ["C", 0.6667, 0.6667, 0.2407], ["C", 0.8333, 0.0, 0.2407], ["C", 0.6667, 0.1667, 0.2407], ["C", 0.8333, 0.5, 0.2407], ["C", 0.0, 0.8333, 0.2407], ["C", 0.0, 0.3333, 0.2407], ["H", 0.1667, 0.6667, 0.2648], ["H", 0.3333, 0.0, 0.2648], ["H", 0.1667, 0.1667, 0.2648], ["H", 0.3333, 0.5, 0.2648], ["H", 0.5, 0.8333, 0.2648], ["H", 0.5, 0.3333, 0.2648], ["H", 0.6667, 0.6667, 0.2648], ["H", 0.8333, 0.0, 0.2648], ["H", 0.6667, 0.1667, 0.2648], ["H", 0.8333, 0.5, 0.2648], ["H", 0.0, 0.8333, 0.2648], ["H", 0.0, 0.3333, 0.2648], ["Sc", 0.7171, 0.9972, 0.9362], ["Sc", 0.0003, 0.0333, 0.804], ["O", 0.6765, 0.3372, 0.6526], ["O", 0.9556, 0.6022, 0.7176], ["Sc", 0.3347, 0.5035, 0.9408], ["O", 0.4877, 0.5058, 0.654], ["O", 0.1021, 0.685, 0.8267], ["O", 0.9904, 0.5129, 0.7861], ["Sc", 0.5043, 0.2015, 0.9378], ["Sc", 0.8371, 0.8384, 0.678], ["Sc", 0.2826, 0.1403, 0.8426], ["O", 0.2291, 0.439, 0.8241], ["Sc", 0.254, 0.3547, 0.7867], ["B", 0.054, 0.6504, 0.7977], ["Sc", 0.9525, 0.7584, 0.7455], ["O", 0.9975, 0.994, 0.9633], ["O", 0.9431, 0.9492, 0.7612], ["O", 0.8528, 0.0092, 0.838], ["Sc", 0.0099, 0.3278, 0.6772], ["O", 0.5702, 0.3909, 0.9132], ["O", 0.1702, 0.3297, 0.6539], ["O", 0.6735, 0.8393, 0.9629], ["O", 0.435, 0.044, 0.9051], ["O", 0.7842, 0.289, 0.9155], ["Sc", 0.2985, 0.8813, 0.8043], ["O", 0.0195, 0.8817, 0.8978], ["O", 0.2188, 0.7396, 0.8987], ["O", 0.8329, 0.1615, 0.9652], ["O", 0.5385, 0.8977, 0.9077], ["O", 0.5111, 0.0126, 0.9623], ["O", 0.3918, 0.4632, 0.8996], ["O", 0.1588, 0.5264, 0.7064], ["Sc", 0.9741, 0.0261, 0.8757], ["O", 0.9979, 0.5009, 0.655], ["O", 0.1584, 0.3436, 0.9621], ["O", 0.0919, 0.2919, 0.7157], ["O", 0.6649, 0.6996, 0.7053], ["O", 0.5838, 0.4004, 0.7047], ["O", 0.2223, 0.1578, 0.802], ["Sc", 0.1908, 0.9872, 0.6816], ["O", 0.5293, 0.8421, 0.7109], ["Sc", 0.039, 0.087, 0.7261], ["B", 0.5734, 0.3465, 0.8476], ["Sc", 0.6836, 0.0238, 0.8279], ["O", 0.1648, 0.2041, 0.8696], ["O", 0.9722, 0.5769, 0.9031], ["O", 0.0586, 0.948, 0.8408], ["Sc", 0.1112, 0.8146, 0.8638], ["O", 0.4855, 0.4995, 0.9636], ["O", 0.8319, 0.0029, 0.7077], ["Sc", 0.0109, 0.847, 0.9411], ["Sc", 0.9703, 0.299, 0.9337], ["O", 0.1803, 0.8394, 0.9615], ["O", 0.3802, 0.7812, 0.7698], ["Sc", 0.2047, 0.4057, 0.8679], ["O", 0.0918, 0.7676, 0.7787], ["O", 0.3639, 0.4813, 0.7114], ["O", 0.4624, 0.3505, 0.8644], ["Sc", 0.5661, 0.5188, 0.7361], ["Sc", 0.3819, 0.3245, 0.6833], ["B", 0.5297, 0.006, 0.892], ["Sc", 0.7791, 0.478, 0.6833], ["O", 0.148, 0.4921, 0.9103], ["O", 0.8352, 0.3185, 0.7085], ["O", 0.3308, 0.1608, 0.6531], ["O", 0.6405, 0.9003, 0.7789], ["O", 0.2576, 0.866, 0.7072], ["O", 0.8279, 0.6602, 0.6547], ["Sc", 0.7925, 0.2953, 0.8689], ["O", 0.7448, 0.6757, 0.7565], ["O", 0.621, 0.0765, 0.8686], ["O", 0.1576, 0.825, 0.6516], ["O", 0.009, 0.9893, 0.6533], ["O", 0.6626, 0.8375, 0.6541], ["O", 0.3425, 0.1661, 0.9627], ["Sc", 0.1653, 0.6856, 0.6814], ["O", 0.2065, 0.4649, 0.7541], ["O", 0.3263, 0.6722, 0.6544], ["O", 0.513, 0.001, 0.6535], ["B", 0.2164, 0.4432, 0.7231], ["O", 0.6643, 0.3354, 0.9654], ["Sc", 0.9942, 0.3559, 0.8148], ["O", 0.0014, 0.8845, 0.7077], ["B", 0.4987, 0.8378, 0.7881], ["O", 0.2419, 0.1541, 0.7094], ["O", 0.6035, 0.1145, 0.7185], ["O", 0.7178, 0.3113, 0.7543], ["B", 0.1096, 0.5986, 0.9044], ["O", 0.4532, 0.3831, 0.7691], ["Sc", 0.4844, 0.6698, 0.6824], ["Sc", 0.6611, 0.0239, 0.6825], ["O", 0.7112, 0.4181, 0.856], ["O", 0.781, 0.2302, 0.822], ["Sc", 0.9964, 0.4619, 0.7408], ["O", 0.8484, 0.662, 0.9613], ["O", 0.8958, 0.1006, 0.9099], ["O", 0.0004, 0.3604, 0.8605], ["O", 0.5103, 0.2541, 0.8238], ["B", 0.7128, 0.2462, 0.7277], ["Sc", 0.7209, 0.853, 0.7413], ["Sc", 0.8079, 0.4763, 0.9342], ["O", 0.4739, 0.8592, 0.8177], ["B", 0.4804, 0.4065, 0.894], ["O", 0.4081, 0.0406, 0.7727], ["Sc", 0.3513, 0.8476, 0.9347], ["Sc", 0.4212, 0.9261, 0.7351], ["O", 0.3008, 0.9604, 0.8452], ["Sc", 0.5285, 0.2494, 0.7794], ["O", 0.8365, 0.1657, 0.6539], ["O", 0.9697, 0.471, 0.9617], ["O", 0.0243, 0.2238, 0.7878], ["O", 0.3396, 0.6802, 0.9616]]}, "definitions": "The barrier for holes is the channel's valence edge less the insulator's, and that for electrons is the insulator's conduction edge less the channel's. By our own rule, the glass's valence edge passes over one filled level for every 20 anions, which in oxides usually puts it 0.2 to 0.7 eV under the highest, and with nitrogen can put it further. Its conduction edge passes over up to as many empty levels that are spread over fewer than ten atoms.", "run_times": ["r²SCAN and HSE06 on the channel's crystal (8 atoms): 8 s on 16 vCPUs (Intel Xeon).", "melt, quench and vibrations of the glass with PET-MAD, 6 runs (110 atoms): 2,205 to 3,128 s each on 4 vCPUs (AMD EPYC).", "r²SCAN relaxation of the glass in the DFT code, 6 runs (110 atoms): 104 to 653 s each on 16 vCPUs (AMD EPYC, Intel Xeon).", "levels of the glass in the DFT code, once with HSE06 and twice with dielectric-dependent PBE0, 6 runs (110 atoms): 317 to 787 s each on 16 vCPUs (AMD EPYC, Intel Xeon).", "melt and quench of the insulator on the channel with PET-MAD, 10 runs (280 atoms): 692 to 1,556 s each on 16 vCPUs (AMD EPYC, Intel Xeon).", "r²SCAN relaxation of the stack in the DFT code, 10 runs (376 atoms): 175 to 470 s each on 16 vCPUs (Intel Xeon)."]}